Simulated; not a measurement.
{"formula": "SrRhSi", "space_group": "P4/nmm", "property": "Bader charges", "method": {"name": "r²SCAN+rVV10, with Bader's analysis of the density", "program": "our DFT code", "known_error": "In our tests on over 100 crystals, our DFT code's and VASP's mean charges of an element differed by 0.01 e in the median, and by about 0.3 e at most, in perchlorates, where our DFT code's match a calculation with all the electrons."}, "notes": ["A Bader charge is not an oxidation state: in a salt it's usually smaller, and in an alloy it also counts how the atoms share the space.", "Our own script averages the atoms' charges, and gives any maximum of the density on a bond between two like atoms of a non-metal or metalloid to those atoms.", "Electrons between the atoms, as in an electride, count as an atom's unless the density has a maximum there."], "values": {"mean_charges_e": {"Sr": 1.21, "Rh": -1.06, "Si": -0.15}, "mean_basin_volumes_Å3": {"Sr": 25.6, "Rh": 20.0, "Si": 27.2}}, "structure": {"origin_choice": 2, "cell": {"a": 4.066, "c": 8.811}, "sites": [["Sr", "2c", 0.25, 0.25, 0.307], ["Rh", "2a", 0.75, 0.25, 0], ["Si", "2c", 0.25, 0.25, 0.8616]], "relaxed_in": "r²SCAN+rVV10", "starting_structure": "a calculated one from the Open Quantum Materials Database"}, "ground_state": {"method": "r²SCAN+rVV10", "program": "our DFT code", "energy_above_hull_meV_per_atom": 0, "magnetic_order": "none"}, "run_times": {"this_property": ["Our DFT code, r²SCAN+rVV10 single point with Bader charges (6 atoms, 576 k-points): 26 s on 4 vCPUs (AMD EPYC)."]}}